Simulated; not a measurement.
{"formula": "Mg23Al30", "space_group": "R-3", "property": "surface energy and work function", "of": {"face": "(0 0 0 1)", "terminations": ["Mg, with 3 Al at 0.75 Å beneath it as cut", "3 Al, with 6 Mg at 0.13 Å beneath it as cut"]}, "method": {"name": "r²SCAN on a slab", "program": "dft", "known_error": "In our r²SCAN tests, work functions were 0.2 eV too low on average and up to 0.7 (37 faces of 16 crystals), and five elements' mean surface energies within 21% of measurement; compounds' are untested."}, "notes": ["The surface stress is rough: in our test on one face of a metal, it went from 0.8 to 1.9 N/m with the mesh and the thickness.", "The cut breaks 32.3 Mg–Al (2.98 to 3.23 Å), 13.7 Mg–Mg (3.09 to 3.53 Å) and 4.3 Al–Al (2.63 Å) bonds per nm², for the two new faces together.", "The slab's two sides differ, so its energy and stress are their means, and any pair of numbers is in the order of the terminations.", "The slab is bare and stoichiometric. A learned potential (PET-OMat) chose its cut and starting positions, from which r²SCAN relaxed it, with its middle held. A reconstruction may have been missed, and no other thickness was tried."], "values": {"mean_surface_energy_J_per_m2": 0.81, "work_function_eV": [3.79, 3.71], "mean_tensile_surface_stress_averaged_over_directions_N_per_m": 1.0, "outer_atoms_move_out_from_slab_middle_A": [{"Mg": -0.52}, {"Al": -0.04}]}, "structure": {"cell": {"a": 12.675, "c": 21.542}, "sites": [["Mg", "3a", 0, 0, 0], ["Mg", "6c", 0, 0, 0.1639], ["Mg", "6c", 0, 0, 0.4231], ["Mg", "18f", 0.0294, 0.2609, 0.8183], ["Mg", "18f", 0.0438, 0.2628, 0.3753], ["Mg", "18f", 0.0647, 0.5078, 0.6268], ["Al", "18f", 0.0171, 0.1324, 0.7014], ["Al", "18f", 0.0328, 0.2199, 0.2287], ["Al", "18f", 0.0364, 0.2655, 0.6041], ["Al", "18f", 0.0722, 0.221, 0.0961], ["Al", "18f", 0.0889, 0.8519, 0.5016]], "relaxed_in": "r²SCAN", "starting_structure": "a calculated one from the Materials Project", "slab": {"atoms": 106, "thickness_A": 14.4, "surface_cell": {"a": 12.68, "b": 12.68, "gamma": 120.0}}}, "ground_state": {"method": "r²SCAN", "program": "dft", "energy_above_hull_meV_per_atom": 1, "magnetic_order": "none"}, "notes_on_the_results": {"notes": ["Another cut of this face gives 0.87 J/m², as the mean of its two sides."]}, "run_times": {"this_property": ["The learned potential PET-OMat, first guess at the structure, which DFT may not use (53 atoms): 11 s on 4 vCPUs (AMD EPYC).", "The learned potential PET-OMat, screening and relaxations of candidate slabs, 4 runs: from 72 s to 4.7 min (both of those: at most 112 atoms, 1 face) on 16 vCPUs, summing to 12 min.", "r²SCAN relaxation in a fixed cell, 6 runs (106 atoms, cell with vacuum): from 59 s (9 k-points, 4 steps) to 2.6 min (16 k-points, 4 steps) on 16 vCPUs (AMD EPYC), summing to 11 min.", "r²SCAN single point, 9 runs: from 34 s (53 atoms, 250 k-points) to 4.0 min (106 atoms, 36 k-points, cell with vacuum) on 16 vCPUs (AMD EPYC), summing to 21 min.", "Together these used 12 vCPU-hours.", "These runs were for 6 cuts of its faces together."]}}